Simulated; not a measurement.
{"formula": "Mn3O4", "space_group": "I4_1/amd", "property": "the elastic constants, and the bulk, shear and Young's moduli", "method": {"name": "small strains, starting from the crystal as relaxed in PBE+U (U = 3.9 eV on Mn)", "program": "our DFT code", "run_in": "PBE+U", "as_run": ["Our DFT code strained the relaxed crystal, in PBE+U."], "in_general": "The cell is strained slightly along each independent direction, its atoms are relaxed, and the elastic constants are read from the stresses, in the ground state's own method and magnetic order. The moduli are Hill's means for a dense polycrystal at 0 K. They say how a perfect crystal gives at first, and nothing of when it yields or breaks. Our DFT code, VASP or ABINIT gives the forces and stresses, and our own scripts fit the constants to them. Outside our DFT code they also relax the atoms, and they correct VASP's stress for its cutoff."}, "notes": ["Our DFT code strained the relaxed crystal, in PBE+U."], "values": {"bulk_modulus_in_GPa": 118, "shear_modulus_in_GPa": 46, "Young's_modulus_in_GPa": 122}, "structure": {"origin_choice": 2, "cell": {"a": 5.85, "c": 9.697}, "sites": [["Mn", "4a", 0, 0.75, 0.125], ["Mn", "8d", 0, 0, 0.5], ["O", "16h", 0, 0.0282, 0.2576]], "relaxed_in": "PBE+U (U = 3.9 eV on Mn)", "starting_structure": "a measured one from the Crystallography Open Database"}, "notes_on_the_results": {"notes": ["Elastic constants in GPa (atoms relaxed under strains of about 1%, x along a and y in the plane of a and b, averaged over magnetic domains): C₁₁ = 238, C₁₂ = 69.2, C₁₃ = 85.7, C₃₃ = 137, C₄₄ = 50.0, C₆₆ = 25.1.", "A polycrystal, by Hill's mean: bulk modulus 118 GPa, shear modulus 46.1 GPa, Young's modulus 122 GPa, Poisson's ratio 0.33."]}, "run_times": {"this_calculation": ["Our DFT code, PBE+U relaxation in a fixed cell for the elastic constants, 7 runs (14 atoms, 5×5×5 k-mesh, spin-polarised): from 21 s (2 steps) to 1.8 min (6 steps) on 16 vCPUs, summing to 9.1 min."]}}